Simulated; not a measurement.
{"material": "amorphous Hf₈₈Ti₁₂ oxide", "nominal_atomic_percent": {"Hf": 29.33, "O": 66.67, "Ti": 4.0}, "how_its_cells_were_made": "The learned potential PET-MAD-S 1.6 cooled 6 melts of about 99 atoms (starting temperature 4100 to 4400 K) at 90 to 97 K/ps, with its pressure corrected to DFT's, to 45% of their starting temperature, and then to 300 K in a few ps. VASP, in r²SCAN+rVV10 without spin, then relaxed each glass's atoms and volume at 0 K. Springs kept the hot anions from pairing. So fast a quench leaves more disorder than a real glass has, and the composition may really crystallise or unmix.", "cell": "Number 2 of 6. One cell's values scatter about the glass's.", "atoms_in_the_cell": {"Hf": 29, "O": 66, "Ti": 4}, "structure": {"method": "A learned potential's quench, last relaxed in r²SCAN+rVV10 by our DFT code.", "cubic_cell_side_angstrom": 10.521, "positions_angstrom": {"Hf": [[4.16, 6.12, 7.65], [2.52, 9.95, 5.15], [9.64, 9.64, 4.79], [2.37, 4.59, 2.09], [9.74, 8.45, 9.86], [2.34, 7.04, 10.4], [4.86, 9.7, 1.3], [2.75, 3.32, 9.24], [6.39, 9.55, 5.02], [4.4, 6.92, 3.1], [8.53, 0.15, 1.77], [4.7, 1.46, 3.59], [0.7, 0.9, 9.63], [0.63, 2.33, 6.49], [5.27, 2.51, 6.84], [5.64, 1.37, 9.92], [7.27, 7.31, 0.69], [7.73, 2.19, 4.74], [1.42, 9.26, 2.31], [1.31, 8.24, 7.61], [7.45, 7.47, 7.47], [7.3, 6.36, 4.33], [10.12, 3.49, 3.3], [8.42, 0.17, 7.92], [7.14, 4.08, 2.11], [10.05, 6.45, 1.86], [10.1, 4.91, 9.36], [4.51, 9.46, 7.82], [1.23, 6.64, 4.74]], "O": [[9.93, 5.88, 5.35], [8.3, 4.04, 9.39], [0.84, 0.6, 5.39], [9.33, 0.07, 10.12], [7.22, 1.42, 8.8], [3.27, 7.85, 8.73], [5.72, 7.67, 4.41], [3.15, 3.38, 0.73], [5.96, 5.77, 8.61], [10.28, 10.25, 3.03], [8.76, 2.04, 2.74], [5.78, 5.43, 3.19], [4.34, 4.44, 6.41], [7.85, 10.11, 3.62], [8.09, 8.17, 5.37], [1.16, 2.81, 2.25], [9.15, 6.48, 0.0], [2.54, 9.79, 7.2], [10.22, 1.19, 7.88], [8.95, 6.06, 7.89], [5.27, 10.06, 3.27], [8.05, 4.34, 4.06], [1.05, 5.42, 0.6], [7.23, 5.8, 6.21], [1.11, 0.42, 1.08], [7.16, 3.16, 6.43], [9.19, 4.43, 1.72], [6.28, 2.61, 3.27], [0.69, 7.97, 0.87], [6.77, 9.59, 7.19], [5.33, 7.66, 7.14], [3.82, 2.07, 5.37], [4.79, 0.95, 7.93], [3.57, 3.24, 3.22], [0.67, 6.89, 9.01], [2.35, 2.64, 7.42], [0.99, 9.45, 9.25], [3.07, 8.76, 1.1], [6.07, 1.12, 5.29], [4.43, 9.75, 5.69], [0.76, 8.56, 5.65], [0.68, 5.31, 3.14], [3.03, 5.34, 9.17], [7.56, 8.16, 9.42], [3.03, 5.61, 4.01], [0.74, 3.11, 9.69], [1.44, 3.7, 5.02], [9.43, 8.81, 7.79], [3.43, 6.18, 1.42], [6.41, 2.96, 0.53], [8.6, 0.5, 5.87], [2.7, 1.35, 9.96], [9.61, 2.92, 5.24], [10.31, 4.05, 7.46], [6.73, 0.22, 0.94], [0.15, 7.8, 3.36], [6.62, 5.42, 0.62], [5.01, 9.86, 9.81], [8.75, 8.68, 1.22], [5.01, 3.21, 8.88], [2.32, 6.68, 6.52], [2.66, 8.25, 3.85], [8.13, 6.64, 2.53], [4.34, 1.19, 1.45], [5.6, 7.85, 1.63], [2.66, 0.38, 3.22]], "Ti": [[8.92, 4.83, 6.44], [2.48, 1.66, 1.43], [3.2, 3.83, 4.97], [6.57, 4.32, 9.63]]}}, "density": {"method": "The volume that VASP's r²SCAN+rVV10 gave after the learned potential's quench.", "known_error": "It was 4% from the measured density (root mean square) in 45 oxide glasses and dense films.", "g_per_cm3": 9.16}, "thermal_conductivity": {"method": "Calculated by the harmonic theory of Allen and Feldman, in r²SCAN+rVV10 without spin, by our plane-wave PAW DFT code. That relaxed the cell's atoms again at its volume, to 0.003 eV/Å, and found its force constants by perturbation theory, at 500 eV and Γ. They were interpolated to 4×4×4 wavevectors, with the long-ranged forces of the Born charges. A mode's diffusivity sums its couplings to the others by the heat flux, and we gave that sum's delta function a Gaussian's standard deviation of 1.2 meV, which is four spacings of the lower half of the modes. The modes have Bose–Einstein statistics, and the structure is frozen at every temperature. Anharmonicity, the long free paths of sound waves, any electrons' heat and a film's interfaces are left out.", "known_error": "It usually reads low, and it failed its check on films. For about 55 bulk oxide glasses at room temperature, it gave a median 0.8 of the measured value, and 0.65 to 1.1 for eight in ten. About a quarter of those were measured as diffusivities, which we multiplied by our own heat capacities. For 19 oxide and nitride films the median was 0.8 too, but that range was 0.5 to 1.6, and it predicted the changes between one laboratory's films no better than assuming none. In–Zn and In–Ga–Zn oxides read 0.45 to 0.75, and no oxide of Hf or Zr could be checked. Other temperatures are nearly unchecked, and the cold values can be much lower still, as Si₃N₄'s was at 100 K.", "at_300_k_w_per_m_k": 0.877, "along_x_y_and_z_at_300_k_w_per_m_k": [0.832, 0.849, 0.948], "by_temperature_w_per_m_k": {"100 K": 0.413, "150 K": 0.58, "200 K": 0.71, "250 K": 0.807, "300 K": 0.877, "400 K": 0.964, "500 K": 1.01, "600 K": 1.04}}, "dielectric_response": {"method": "Perturbation theory in r²SCAN+rVV10 by our DFT code, on a shifted 2×2×2 mesh, with the ions' part from the harmonic modes at Γ. One soft mode can dominate that part in a cell.", "known_error": "These weren't themselves checked against measurements. In 356 oxide cells both constants were a median 2% above those of a method in VASP, whose static constant erred by about 25% against measured oxides. That one was 1.6 to 1.8 times too high for five of nine films with much La or Zr, and only 0.4 to 0.6 of the four highest measured constants, those of Nb₂O₅, SrTa₂O₆, LaLuO₃ and a bismuth borate.", "electronic_dielectric_constant": 4.66, "static_dielectric_constant": 24.9, "mean_born_charges_e": {"Hf": 5.15, "O": -2.55, "Ti": 4.67}}, "run_times": ["r²SCAN+rVV10 relaxation, perturbation theory with a field and Allen–Feldman sums in our DFT code (99 atoms): 784 s on 16 vCPUs (AMD EPYC)."]}